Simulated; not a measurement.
{"formula": "BaSrCa2Zn", "space_group": "P4/mmm", "property": "Bader charges", "method": {"name": "r²SCAN, with Bader's analysis of the density", "program": "our DFT code", "known_error": "In our tests on over 100 crystals, our DFT code's and VASP's mean charges of an element differed by 0.01 e in the median, and by about 0.3 e at most, in perchlorates, where our DFT code's match a calculation with all the electrons."}, "notes": ["A Bader charge is not an oxidation state: in a salt it's usually smaller, and in an alloy it also counts how the atoms share the space.", "Our own script averages the atoms' charges, and gives any maximum of the density on a bond between two like atoms of a non-metal or metalloid to those atoms.", "The remaining notes are on the crystal's structure and ground state.", "r²SCAN can give a metal moments that are too large, or that the real one lacks, and can choose the wrong order."], "caution": "Some of these results are doubtful; see the notes after them.", "values": {"mean_charges_e": null}, "structure": {"cell": {"a": 6.021, "c": 6.257}, "sites": [["Ba", "1a", 0, 0, 0], ["Sr", "1c", 0.5, 0.5, 0], ["Ca", "2e", 0, 0.5, 0.5], ["Zn", "1d", 0.5, 0.5, 0.5]], "relaxed_in": "r²SCAN", "starting_structure": "a calculated one from the Alexandria database"}, "ground_state": {"method": "r²SCAN", "program": "our DFT code", "energy_above_hull_meV_per_atom": 69, "magnetic_order": "ferromagnetic", "kind_of_order_is_decided_in_this_method": false}, "notes_on_the_results": {"notes": ["A run for this analysis departs from the ground state's: a moment differs by 0.16 μB. So one of the two isn't converged, or they are in different states. For that reason its figures, which follow, don't count as the crystal's values.", "Bader charges, in e, as each element's mean: Ba +0.61, Sr +1.01, Ca +0.83 and Zn −3.28.", "The atoms' regions have mean volumes, in Å³, of: Ba 50.3, Sr 31.7, Ca 31.8 and Zn 81.2."]}, "run_times": {"this_property": ["Our DFT code, r²SCAN single point with Bader charges, 2 runs (5 atoms, 392 k-points, spin-polarised): 54 to 63 s each on 4 vCPUs (AMD EPYC)."]}}